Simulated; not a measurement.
{"formula": "BaAl2Si2O8", "space_group": "P2_1/c", "property": "dielectric response", "method": {"name": "r²SCAN perturbation theory, at 0 K", "program": "dft", "known_error": "In our tests against measurements, in r²SCAN, electronic permittivities of main-group and closed-shell compounds were typically 4% too high (65 crystals), and static ones under 20 were 4% off (85, mostly measured at room temperature)."}, "notes": ["The indices and the reflectance, at normal incidence, hold well below the gap and above the vibrations, and the polarisability is by Clausius and Mossotti's relation. A single permittivity is a mean over directions, and the single index and the reflectance follow from the mean electronic permittivity. The principal indices are listed lowest first, and the birefringence is their spread.", "Tensors have x along a and y in the plane of a and b, and a Born tensor is that of the atom at its site's listed position, with a row for each direction of the field. An element's sites are numbered in the structure's order.", "The listed frequencies are harmonic, at Γ and transverse, with each degenerate set given once. Stability away from Γ wasn't calculated.", "The remaining notes are on the crystal's structure and ground state.", "The gap in r²SCAN is typically 20 to 30% too narrow, by our tests."], "values": {"static_permittivity": 6.43, "electronic_permittivity": 2.52, "ionic_permittivity": 3.91, "refractive_index": 1.59, "principal_refractive_indices": [1.577, 1.591, 1.592], "birefringence": 0.015, "reflectance_below_the_gap": 0.051, "electronic_polarisability_Å3_per_formula_unit": 15.0, "static_permittivity_tensor": [[6.62, 0, 0.05], [0, 6.18, 0], [0.05, 0, 6.49]], "electronic_permittivity_tensor": [[2.53, 0, 0], [0, 2.54, 0], [0, 0, 2.49]], "born_charges_e": [{"site": "Ba", "mean": 2.64, "tensor": [[2.81, 0.05, 0], [0.05, 2.68, -0.13], [-0.02, -0.13, 2.43]]}, {"site": "Al1", "mean": 2.69, "tensor": [[2.72, -0.15, 0.04], [0.06, 2.72, -0.04], [0.21, 0.05, 2.64]]}, {"site": "Al2", "mean": 2.62, "tensor": [[2.57, -0.01, -0.08], [-0.04, 2.67, 0.11], [0.01, 0.03, 2.63]]}, {"site": "Si1", "mean": 3.01, "tensor": [[2.99, 0.02, 0], [0.09, 2.99, 0.03], [0, -0.02, 3.03]]}, {"site": "Si2", "mean": 3.09, "tensor": [[3.09, 0.12, -0.05], [0.02, 3.15, -0.05], [-0.23, 0.03, 3.03]]}, {"site": "O1", "mean": -1.74, "tensor": [[-1.43, 0.17, 0.23], [0.14, -2.23, 0.42], [0.23, 0.39, -1.56]]}, {"site": "O2", "mean": -1.76, "tensor": [[-1.63, -0.12, 0.38], [-0.03, -1.92, 0.35], [0.35, 0.36, -1.73]]}, {"site": "O3", "mean": -1.77, "tensor": [[-1.45, -0.12, -0.37], [-0.13, -1.72, 0.42], [-0.42, 0.48, -2.14]]}, {"site": "O4", "mean": -1.77, "tensor": [[-2.48, 0, -0.09], [-0.03, -1.15, -0.04], [-0.09, -0.01, -1.66]]}, {"site": "O5", "mean": -1.71, "tensor": [[-2.67, -0.06, -0.08], [-0.09, -1.23, 0.01], [-0.08, 0.01, -1.22]]}, {"site": "O6", "mean": -1.78, "tensor": [[-1.58, 0.11, 0.54], [0.14, -1.62, 0.26], [0.59, 0.33, -2.12]]}, {"site": "O7", "mean": -1.77, "tensor": [[-1.51, 0.07, -0.22], [0.03, -2.21, 0.41], [-0.2, 0.41, -1.59]]}, {"site": "O8", "mean": -1.76, "tensor": [[-1.43, -0.04, -0.31], [-0.01, -2.12, 0.51], [-0.34, 0.47, -1.73]]}], "infrared_active_frequencies_cm-1": [71, 78, 85, 88, 104, 108, 117, 122, 124, 134, 151, 161, 166, 181, 200, 208, 213, 229, 239, 243, 258, 269, 278, 287, 295, 318, 319, 337, 341, 349, 364, 366, 387, 395, 396, 420, 420, 433, 441, 442, 459, 478, 483, 508, 531, 560, 571, 580, 592, 632, 644, 659, 679, 689, 693, 704, 721, 755, 791, 916, 931, 942, 953, 964, 968, 987, 987, 993, 995, 1025, 1027, 1041, 1046, 1075, 1086], "permittivity_that_each_adds": [0.32, 0.06, 0.38, 0.01, 0.3, 0.27, 0.48, 0.12, 0.2, 0.03, 0.0, 0.02, 0.01, 0.0, 0.0, 0.03, 0.0, 0.0, 0.01, 0.04, 0.01, 0.03, 0.04, 0.02, 0.0, 0.01, 0.0, 0.0, 0.0, 0.02, 0.01, 0.0, 0.07, 0.04, 0.13, 0.1, 0.02, 0.05, 0.01, 0.11, 0.0, 0.06, 0.02, 0.02, 0.0, 0.12, 0.01, 0.03, 0.01, 0.01, 0.01, 0.02, 0.04, 0.01, 0.0, 0.06, 0.0, 0.03, 0.01, 0.09, 0.04, 0.04, 0.12, 0.02, 0.02, 0.03, 0.0, 0.0, 0.03, 0.05, 0.01, 0.01, 0.01, 0.0, 0.02], "other_optical_frequencies_cm-1": [66, 66, 74, 78, 89, 94, 104, 112, 128, 128, 136, 146, 148, 161, 164, 166, 173, 183, 200, 214, 220, 227, 232, 234, 244, 246, 271, 285, 300, 302, 324, 353, 356, 361, 374, 377, 383, 392, 396, 438, 454, 459, 461, 469, 473, 493, 510, 515, 555, 569, 586, 616, 636, 673, 686, 700, 711, 717, 724, 725, 740, 778, 918, 931, 942, 949, 951, 970, 982, 988, 989, 992, 993, 1005, 1027, 1047, 1082, 1092], "highest_polar_longitudinal_frequency_cm-1": 1129}, "measured": ["Measured: refractive index 1.5824 (paracelsian, at 589 nm).", "Measured on BaAl2Si2O8 (celsian, C2/c): size of the birefringence 0.01 (at 589 nm).", "Measured on BaAl2Si2O8 (phase not stated): static permittivity 6.36 (ceramic, microwave frequency).", "Measured on BaAl2Si2O8 (celsian, C2/c): static permittivity 6.5 (ceramic).", "Measured on BaAl2Si2O8 (phase not stated): static permittivity 6.36 (ceramic, at microwave frequency)."], "structure": {"cell": {"a": 8.588, "b": 9.606, "c": 9.078, "beta": 90.17}, "sites": [["Ba", "4e", 0.249, 0.0887, 0.1028], ["Al", "4e", 0.0724, 0.6932, 0.0638], ["Al", "4e", 0.4306, 0.0785, 0.7246], ["Si", "4e", 0.0628, 0.0834, 0.7321], ["Si", "4e", 0.4409, 0.6988, 0.0684], ["O", "4e", 0.0039, 0.5727, 0.1945], ["O", "4e", 0.0456, 0.6364, 0.6315], ["O", "4e", 0.0502, 0.1849, 0.5905], ["O", "4e", 0.2408, 0.0885, 0.794], ["O", "4e", 0.265, 0.6646, 0.0199], ["O", "4e", 0.4404, 0.1846, 0.57], ["O", "4e", 0.4558, 0.6407, 0.6278], ["O", "4e", 0.4993, 0.5903, 0.1962]], "relaxed_in": "r²SCAN", "starting_structure": "a measured one from the Crystallography Open Database"}, "ground_state": {"method": "r²SCAN", "program": "dft", "energy_above_hull_meV_per_atom": 0, "magnetic_order": "none"}, "notes_on_the_results": {"notes": ["Of the 3.91 that the ions add to the mean permittivity, 0.48 comes from the vibration at 117 cm⁻¹ (kinetic energy 48% Ba, 31% O and 11% Al), 0.38 from that at 85 cm⁻¹ (79% Ba and 13% O) and 0.32 from that at 71 cm⁻¹ (58% O, 16% Si, 15% Al and 11% Ba). The polar vibrations' mean frequency, weighted by what each adds and taken over inverse squares, is 126 cm⁻¹.", "The lowest optical vibration's kinetic energy is 86% Ba and 12% O, and the highest one's 72% O and 25% Si.", "The structure's symmetry forbids piezoelectricity."]}, "run_times": {"this_property": ["r²SCAN DFPT Γ-point phonons, permittivity and Born charges with their ground state (52 atoms, 16 k-points, further k-points of its own for the field's response): 4.2 min on 16 vCPUs (Intel Xeon)."]}}